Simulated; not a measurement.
{"formula": "HoAu2", "space_group": "I4/mmm", "property": "formation and cohesive energy", "units": {"formation energy": "eV per atom"}, "notes": ["The measured volume is a single paper's, mostly at room temperature, and other papers' can differ from it by 1 or 2%.", "These energies are for 0 K, without zero-point motion, and without spin–orbit coupling unless their method names it.", "The starting structure is a measured one from the Crystallography Open Database, with 3 atoms in the primitive cell.", "Our PAW files hold the 4f electrons of Ho in the core, as those of a trivalent ion, so its 4f moments and levels are left out unless a method treats that shell by name.", "A method without structure_from relaxed the crystal itself. Its time sums all of its runs on this crystal, with any search of magnetic orders. A method with structure_from starts from that ground state, whose runs its time leaves out, and so does one with relaxed_again_from, which then relaxes the crystal by its own method. Runs on elements and free atoms, which many crystals share, are mostly left out too. Machines differ, so like runs' times can differ severalfold. K-points are counted before symmetry."], "calculated": {"learned potentials": [{"method": "MACE-MPA-0 (a learned potential that was trained on PBE), at its own relaxed structure and not DFT's", "program": "UPET 0.3.1; MACE 0.3.16; ASE 3.30", "values": {"formation energy": -0.879}, "vCPU_hours": 0.2, "longest_run": "The learned potentials MACE-MPA-0, PET-MAD, PET-OMat and PET-OMATPES, relaxation in each (1 atom): 28 s on 4 vCPUs (AMD EPYC)", "time_is_shared_with": ["PET-OMat"]}, {"method": "PET-OMat (a learned potential that was trained on PBE), at its own relaxed structure and not DFT's", "program": "UPET 0.3.1; MACE 0.3.16; ASE 3.30", "values": {"formation energy": -0.895}, "vCPU_hours": 0.2, "longest_run": "The learned potentials MACE-MPA-0, PET-MAD, PET-OMat and PET-OMATPES, relaxation in each (1 atom): 28 s on 4 vCPUs (AMD EPYC)", "time_is_shared_with": ["MACE-MPA-0"]}], "the local density approximation": [{"method": "LDA", "program": "our DFT code", "notes": ["Its PAW files were made for PBE, and in tests two programs' LDA formation energies typically differed by 0.01 eV per atom, and by 0.02 in oxides."], "values": {"formation energy": -0.926}, "volume_above_measured_percent": -4.4, "vCPU_hours": 0.051, "longest_run": "Our DFT code, LDA relaxation (3 atoms, 3,888 k-points, 7 steps): 27 s on 4 vCPUs (AMD EPYC)"}], "GGAs": [{"method": "AM05", "program": "VASP 6.6.1", "values": {"formation energy": -0.871}, "volume_above_measured_percent": -1.5}, {"method": "BLYP", "program": "our DFT code", "values": {"formation energy": -0.971}, "volume_above_measured_percent": 11.0, "vCPU_hours": 0.049, "longest_run": "Our DFT code, BLYP relaxation (3 atoms, 3,200 k-points, 5 steps): 22 s on 4 vCPUs (AMD EPYC)"}, {"method": "PBE", "program": "VASP 6.6.1", "values": {"formation energy": -0.888}, "volume_above_measured_percent": 4.0}, {"method": "PBE", "program": "our DFT code", "values": {"formation energy": -0.887}, "volume_above_measured_percent": 4.0, "vCPU_hours": 0.043, "longest_run": "Our DFT code, PBE relaxation (3 atoms, 3,888 k-points, 4 steps): 20 s on 4 vCPUs (AMD EPYC)"}, {"method": "PBEsol", "program": "our DFT code", "values": {"formation energy": -0.896}, "volume_above_measured_percent": -1.4, "vCPU_hours": 0.04, "longest_run": "Our DFT code, PBEsol relaxation (3 atoms, 3,888 k-points, 4 steps): 16 s on 4 vCPUs (AMD EPYC)"}, {"method": "PBEsol", "program": "VASP 6.6.1", "values": {"formation energy": -0.896}, "volume_above_measured_percent": -1.4}, {"method": "revPBE", "program": "our DFT code", "values": {"formation energy": -0.876}, "volume_above_measured_percent": 6.4, "vCPU_hours": 0.048, "longest_run": "Our DFT code, revPBE relaxation (3 atoms, 3,888 k-points, 4 steps): 21 s on 4 vCPUs (AMD EPYC)"}, {"method": "RPBE", "program": "our DFT code", "values": {"formation energy": -0.871}, "volume_above_measured_percent": 7.4, "vCPU_hours": 0.049, "longest_run": "Our DFT code, RPBE relaxation (3 atoms, 3,888 k-points, 4 steps): 21 s on 4 vCPUs (AMD EPYC)"}], "GGAs with dispersion forces": [{"method": "BEEF-vdW", "program": "VASP 6.6.1", "values": {"formation energy": -0.859}, "volume_above_measured_percent": 6.6}, {"method": "optB86b-vdW", "program": "VASP 6.6.1", "values": {"formation energy": -0.925}, "volume_above_measured_percent": 0.9}, {"method": "optB88-vdW", "program": "VASP 6.6.1", "values": {"formation energy": -0.956}, "volume_above_measured_percent": 3.3}, {"method": "PBE+D3", "program": "our DFT code", "values": {"formation energy": -0.887}, "volume_above_measured_percent": -0.1, "vCPU_hours": 0.04, "longest_run": "Our DFT code, PBE+D3 relaxation (3 atoms, 3,888 k-points, 4 steps): 17 s on 4 vCPUs (AMD EPYC)"}, {"method": "rev-vdW-DF2", "program": "VASP 6.6.1", "values": {"formation energy": -0.929}, "volume_above_measured_percent": 1.3}, {"method": "revPBE+D3", "program": "our DFT code", "values": {"formation energy": -0.862}, "volume_above_measured_percent": -1.5, "vCPU_hours": 0.049, "longest_run": "Our DFT code, revPBE+D3 relaxation (3 atoms, 3,888 k-points, 5 steps): 22 s on 4 vCPUs (AMD EPYC)"}, {"method": "rVV10", "program": "VASP 6.6.1", "values": {"formation energy": -0.896}, "volume_above_measured_percent": 6.6}, {"method": "vdW-DF-cx", "program": "VASP 6.6.1", "values": {"formation energy": -0.918}, "volume_above_measured_percent": -0.8}, {"method": "vdW-DF2", "program": "VASP 6.6.1", "values": {"formation energy": -0.958}, "volume_above_measured_percent": 15.1}, {"method": "vdW-DF3-opt2", "program": "VASP 6.6.1", "values": {"formation energy": -0.931}, "volume_above_measured_percent": 0.8}, {"method": "BEEF-vdW, with its ensemble's spread", "program": "VASP 6.6.1", "relaxed_again_from": "r²SCAN", "uncertainty_of_the_calculation": {"formation energy": 0.13}, "values": {"formation energy": -0.859}}], "meta-GGAs": [{"method": "LAK", "program": "VASP 6.6.1", "values": {"formation energy": -0.877}, "volume_above_measured_percent": 8.4}, {"method": "MS2", "program": "VASP 6.6.1", "values": {"formation energy": -0.857}, "volume_above_measured_percent": -1.5}, {"method": "OFR2", "program": "VASP 6.6.1", "notes": ["In our tests this functional took one or more elements, which it isn't run on, to energies that seem too low by over 0.1 eV per atom. A compound could do the same."], "values": {"formation energy": -0.919}, "volume_above_measured_percent": -0.7}, {"method": "revTPSS", "program": "VASP 6.6.1", "notes": ["In our tests this functional took one or more elements, which it isn't run on, to energies that seem too low by over 0.1 eV per atom. A compound could do the same."], "values": {"formation energy": -0.836}, "volume_above_measured_percent": -1.0}, {"method": "r²SCAN", "program": "our DFT code", "values": {}, "volume_above_measured_percent": 1.5}, {"method": "r²SCAN", "program": "VASP 6.6.1", "values": {}, "volume_above_measured_percent": 1.6}, {"method": "r²SCAN+D3", "program": "our DFT code", "values": {"formation energy": -0.957}, "volume_above_measured_percent": -0.4, "vCPU_hours": 0.082, "longest_run": "Our DFT code, r²SCAN+D3 relaxation (3 atoms, 3,888 k-points, 5 steps): 11 s on 16 vCPUs (Intel Xeon)"}, {"method": "r²SCAN+D4", "program": "our DFT code", "values": {"formation energy": -0.952}, "volume_above_measured_percent": 0.4, "vCPU_hours": 0.084, "longest_run": "Our DFT code, r²SCAN+D4 relaxation (3 atoms, 3,888 k-points, 5 steps): 12 s on 16 vCPUs (Intel Xeon)"}, {"method": "r²SCAN+rVV10", "program": "our DFT code", "values": {}, "volume_above_measured_percent": -0.3}, {"method": "SCAN", "program": "VASP 6.6.1", "values": {"formation energy": -1.075}, "volume_above_measured_percent": -1.0}, {"method": "r²SCAN+rVV10, corrected for spin–orbit coupling", "program": "our DFT code", "structure_from": "r²SCAN+rVV10", "spin_orbit_shift_from": {}, "values": {}}, {"method": "r²SCAN, corrected for spin–orbit coupling", "program": "our DFT code", "structure_from": "r²SCAN", "spin_orbit_shift_from": {}, "values": {}}], "hybrid functionals": [{"method": "B3LYP", "program": "our DFT code", "values": {"formation energy": -0.989}, "volume_above_measured_percent": 7.7, "vCPU_hours": 0.91, "longest_run": "Our DFT code, B3LYP relaxation (3 atoms, 432 k-points, 5 steps): 3.1 min on 16 vCPUs (Intel Xeon)"}, {"method": "HSE06", "program": "our DFT code", "values": {"formation energy": -0.902}, "volume_above_measured_percent": 1.9, "vCPU_hours": 0.75, "longest_run": "Our DFT code, HSE06 relaxation (3 atoms, 432 k-points, 4 steps): 2.1 min on 16 vCPUs (AMD EPYC)"}, {"method": "HSE06+D3", "program": "our DFT code", "values": {"formation energy": -0.928}, "volume_above_measured_percent": -3.6, "vCPU_hours": 1.4, "longest_run": "Our DFT code, HSE06+D3 relaxation (3 atoms, 432 k-points, 6 steps): 5.0 min on 16 vCPUs (Intel Xeon)"}, {"method": "HSEsol", "program": "our DFT code", "values": {"formation energy": -0.921}, "volume_above_measured_percent": -1.6, "vCPU_hours": 0.54, "longest_run": "Our DFT code, HSEsol relaxation (3 atoms, 432 k-points, 5 steps): 1.7 min on 16 vCPUs (AMD EPYC)"}, {"method": "PBE0", "program": "our DFT code", "values": {}, "volume_above_measured_percent": 1.9, "vCPU_hours": 0.73, "longest_run": "Our DFT code, PBE0 relaxation (3 atoms, 432 k-points, 4 steps): 2.4 min on 16 vCPUs (AMD EPYC)"}, {"method": "r²SCAN0", "program": "our DFT code", "values": {"formation energy": -0.957}, "volume_above_measured_percent": 0.6, "vCPU_hours": 0.84, "longest_run": "Our DFT code, r²SCAN0 relaxation (3 atoms, 432 k-points, 4 steps): 2.8 min on 16 vCPUs (AMD EPYC)"}, {"method": "r²SCANh", "program": "our DFT code", "values": {"formation energy": -0.958}, "volume_above_measured_percent": 1.0, "vCPU_hours": 0.58, "longest_run": "Our DFT code, r²SCANh relaxation (3 atoms, 432 k-points, 4 steps): 1.9 min on 16 vCPUs (AMD EPYC)"}, {"method": "HSE06, corrected for spin–orbit coupling", "program": "our DFT code", "structure_from": "HSE06", "spin_orbit_shift_from": {"formation energy": "r²SCAN+SOC in VASP"}, "values": {"formation energy": -0.898}}], "the RPA": [{"method": "RPA", "program": "VASP 6.6.1", "structure_from": "r²SCAN", "uncertainty_of_the_calculation": {"formation energy": 0.06}, "notes": ["The RPA's orbitals, r²SCAN's and not PBEsol's, were chosen here partly because they matched measured energies and volumes slightly better, in tests that may have included this crystal."], "values": {"formation energy": -0.9}}]}, "without_a_value": [{"methods": ["HSE06 in VASP"], "why": "Our set-up doesn't run it."}, {"methods": ["r²SCAN in ABINIT"], "why": "Our set-up doesn't run it."}, {"methods": ["r²SCAN-L in VASP"], "why": "Our set-up doesn't run it."}, {"methods": ["AFQMC on cohesion, on r²SCAN in our DFT code"], "why": "Our set-up doesn't run it: AFQMC isn't set up for Ho, for want of an atomic dataset with which its Hartree–Fock and RPA parts are known to be sound."}, {"methods": ["diffusion Monte Carlo on cohesion, on r²SCAN in our DFT code"], "why": "Our set-up doesn't run it: This tool has no energy for a free atom of Ho."}], "notes_on_the_results": {"notes_on_several_methods": [{"methods": ["r²SCAN", "r²SCAN+rVV10", "r²SCAN+rVV10, corrected for spin–orbit coupling", "r²SCAN, corrected for spin–orbit coupling"]}]}}